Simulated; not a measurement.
{"formula": "NbV3Ru4", "space_group": "P4/mmm", "property": "magnetic moments under pressure", "method": {"name": "r²SCAN, from cells of slightly less and more volume with the shape and atoms relaxed, at 0 K", "program": "dft", "known_error": "In our tests of r²SCAN on three strongly magnetic metals, the net moment's fall with pressure was within 12% of the measured one in two of them, but three times too small in YFe₂, and in 29 crystals whose d ln m/d ln V was 1 or more, another meta-GGA found no magnetic order in half, and typically differed by a factor of two in the rest."}, "notes": ["The remaining notes are on the crystal's structure and ground state.", "r²SCAN can give a metal moments that are too large, or that the real one lacks, and can choose the wrong order."], "caution": "The crystal's structure or ground state is in some doubt; see the notes after the results.", "structure": {"cell": {"a": 2.946, "c": 12.925}, "sites": [["Nb", "1a", 0, 0, 0], ["V", "1b", 0, 0, 0.5], ["V", "2g", 0, 0, 0.2595], ["Ru", "2h", 0.5, 0.5, 0.1554], ["Ru", "2h", 0.5, 0.5, 0.3829]], "relaxed_in": "r²SCAN", "starting_structure": "a guess, made by putting other elements into another crystal's structure, and relaxing or resizing it with learned potentials"}, "values": {"log_moment_slope_with_log_volume": 10.7, "hydrostatic_bulk_modulus_GPa": 250}, "ground_state": {"method": "r²SCAN", "program": "dft", "energy_above_hull_meV_per_atom": 10, "magnetic_order": "antiferromagnetic", "kind_of_order_is_decided_in_this_method": false}, "notes_on_the_results": {"notes": ["With 2% less and more volume (steps of 0.02 in ln V), and the shape and atoms relaxed, in the same magnetic order, the pressure changes by +5.24 and −4.76 GPa, which is a bulk modulus of 250 GPa. Each 1% of volume changes a by 0.32% and c by 0.36%.", "The integral of the spin density's size, which is 0.15 μB per atom, changes by −19.91% when squeezed and by +22.93% when stretched, so d ln m/d ln V is 10.71.", "The remaining notes are on the crystal's structure and ground state.", "The magnetic order is undecided, since the lowest states are too close to rank with confidence."]}, "run_times": {"this_property": ["r²SCAN relaxation in a fixed cell, 5 runs (16 atoms, 392 k-points, spin-polarised): from 30 s (1 step) to 80 s (4 steps) on 16 vCPUs (AMD EPYC), summing to 4.8 min."]}}